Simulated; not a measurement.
{"formula": "TlUOsO6", "space_group": "Imma", "property": "magnetic ordering temperature, exchange couplings and magnons", "method": {"name": "r²SCAN linear response, with a classical Monte Carlo", "program": "The DFT code and UppASD 6.0.2", "known_error": "On insulators it came within a fifth of the measured ordering temperature for 10 of 16 in our first test, but within a quarter for only 3 of 11 in a second, where it gave 0.5 to 5 times the measured one."}, "notes": ["The spins are turned slightly, with all the electrons free to relax, and the energy is mapped on E = −Σ J e·e over pairs of unit vectors, so a positive J favours parallel spins.", "The response is on a k-mesh of 64 points, with 372 empty bands and a smearing of 0.05 eV.", "The Curie–Weiss temperature is much rougher than an ordering temperature, and can have the wrong sign where couplings compete.", "A coupling's neighbours are the number of such pairs that an atom of its first site has, on average.", "With the same couplings, quantum spins S would have mean-field and Curie–Weiss temperatures (S + 1)/S times as large as these classical ones.", "The values leave out spin–orbit coupling.", "The remaining notes are on the crystal's structure and ground state.", "The ground state's band edges weren't searched for again with spin–orbit coupling, so its gap with that may be too wide. The ground state's two gaps alone don't show whether spin–orbit coupling has inverted the bands.", "With spin–orbit coupling a gap in r²SCAN is usually too narrow, unless the bands are inverted, so it needn't be nearer the real one than the gap without.", "The magnetic orders were compared without spin–orbit coupling, which is strong on Os, and can change which is lowest.", "r²SCAN can choose the wrong magnetic order, or give one to a crystal that really has none."], "caution": "Some of these results are doubtful; see the notes after them.", "values": {"neel_temperature_K": null, "mean_field_temperature_K": 689, "curie_weiss_temperature_K": -540, "model_keeps_the_order": true, "magnon_bandwidth_meV": 174, "fastest_magnon_speed_km_per_s": 98, "mean_spins_with_what_they_induce_μB": {"Os": 2.32}, "chief_couplings": [{"pair": "Os–Os", "distance_Å": 3.64, "neighbours": 2, "spins": "opposed", "J_meV": -75.5}, {"pair": "Os–Os", "distance_Å": 6.59, "neighbours": 2, "spins": "parallel", "J_meV": -1.0}, {"pair": "Os–Os", "distance_Å": 6.59, "neighbours": 2, "spins": "opposed", "J_meV": 0.3}, {"pair": "Os–Os", "distance_Å": 7.28, "neighbours": 2, "spins": "parallel", "J_meV": 11.1}]}, "structure": {"cell": {"a": 7.283, "b": 7.848, "c": 10.587}, "sites": [["Tl", "4e", 0, 0.25, 0.5571], ["U", "4a", 0, 0, 0], ["Os", "4c", 0.25, 0.25, 0.25], ["O", "4e", 0, 0.25, 0.2956], ["O", "4e", 0, 0.25, 0.9277], ["O", "16j", 0.207, 0.0761, 0.1221]], "relaxed_in": "r²SCAN", "starting_structure": "a calculated one from the Alexandria database"}, "ground_state": {"method": "r²SCAN", "program": "dft", "energy_above_hull_meV_per_atom": 34, "magnetic_order": "antiferromagnetic"}, "notes_on_the_results": {"notes": ["In this calculation it is an insulator.", "All of one atom's couplings add up to: Os +178 meV. In such a sum each counts as positive where it favours this order. The model fades them out between 7 and 14 Å, and each sum is of the faded ones, though the chief couplings are given whole. In the model, parallel spins lie 159 meV per spin above this order, with the structure held.", "This order isn't quite stable in the model, but cooling it in UppASD finds nothing that is lower by a thousandth of its energy.", "In a classical Monte Carlo (UppASD) it orders at 91 K, against 689 K in mean field. Its couplings of over a twentieth of the strongest join the spins only into chains. The Monte Carlo's figure then rests on what little holds the order together, and on the shape of the sample that was simulated, so it isn't given as a value. Whether and where the real crystal orders would also depend on quantum fluctuations and on the anisotropy, which is left out.", "The magnons are from linear spin-wave theory without anisotropy. The long waves' speed in the slowest direction couldn't be settled.", "The remaining notes are on the crystal's structure and ground state.", "The crystal's relaxation moved far from the starting structure.", "In its magnetic order, a distortion shifts atoms by up to 0.02 Å, which is averaged out in the structure that is given.", "Without a U, the gap in r²SCAN of a compound with moments on an open d shell can be several times too narrow."]}, "run_times": {"this_property": ["r²SCAN single point (36 atoms, 24 k-points, spin-polarised, light settings): 8 s on 16 vCPUs (AMD EPYC).", "r²SCAN single point with exchange couplings (36 atoms, 64 k-points, spin-polarised): 16 min on 32 vCPUs (Intel Xeon).", "UppASD, classical Heisenberg Monte Carlo temperature scan with the model's ground state and spin waves (4 spins and 164 couplings per cell, supercells of some thousands of spins): 32 s on 16 vCPUs (AMD EPYC).", "Together these used 8.6 vCPU-hours."]}}